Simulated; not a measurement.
{"formula": "BaRhZnIn2", "space_group": "P4/mmm", "property": "plasma frequency and Fermi velocity", "method": {"name": "r²SCAN", "program": "The DFT code and BoltzTraP2 26.3.1", "known_error": "In our tests on 28 metals, its plasma frequencies missed the measured ones by 13% in the median and were mostly too high, most of all in the magnets Fe and FeSn, at 1.7 and 2.6 times the measured."}, "notes": ["BoltzTraP2 interpolated the bands from 384 irreducible k-points. The sums over the Fermi surface are at 300 K, without spin–orbit coupling. The plasma frequency is Drude's, unscreened. All electrons are taken to have one mean free path λ, which isn't calculated. Correlations that make electrons heavier are left out.", "These are the figures of the magnetic order that is given, and can change much with that order."], "caution": "The crystal's structure or ground state is in some doubt; see the notes after the results.", "structure": {"cell": {"a": 5.13, "c": 4.978}, "sites": [["Ba", "1a", 0, 0, 0], ["Rh", "1d", 0.5, 0.5, 0.5], ["Zn", "1c", 0.5, 0.5, 0], ["In", "2e", 0, 0.5, 0.5]], "relaxed_in": "r²SCAN", "starting_structure": "a calculated one from the Alexandria database"}, "values": {"plasma_frequency_eV": 3.24, "rms_fermi_velocity_1e5_m_per_s": 3.95, "resistivity_times_mean_free_path_1e-16_ohm_m2": 20.7, "lowest_plasma_frequency_eV": 3.22, "highest_plasma_frequency_eV": 3.27, "resistivity_times_mean_free_path_along_best_axis_1e-16_ohm_m2": 20.6, "resistivity_times_mean_free_path_along_worst_axis_1e-16_ohm_m2": 21.1, "spin_polarisation_of_current_percent": 12}, "ground_state": {"method": "r²SCAN", "program": "dft", "energy_above_hull_meV_per_atom": 104, "magnetic_order": "ferromagnetic", "kind_of_order_is_decided_in_this_method": false}, "notes_on_the_results": {"notes": ["The plasma frequency is 3.22 eV in the ab plane and 3.27 along c, with a root mean square of 3.24.", "The resistivity times λ is 20.6 × 10⁻¹⁶ Ω m² in the ab plane and 21.1 along c, with a harmonic mean of 20.7.", "The mean plasma frequency is 2.42 eV for the majority spin and 2.15 eV for the minority spin, which add in squares. In these sums the two spins have 0.30 and 0.37 states per eV and atom, with root-mean-square velocities of 4.40 and 3.55 × 10⁵ m/s. With one relaxation time, the current's spin polarisation is 12%, in favour of the majority spin.", "The remaining notes are on the crystal's structure and ground state.", "The magnetic order is undecided, since the lowest states are too close to rank with confidence. DFT often gives a metal weak moments that the real one lacks, so this one's may not be real."]}, "run_times": {"this_property": ["r²SCAN single point with band energies (5 atoms, 640 k-points, bands at 70 k-points, spin-polarised): 27 s on 4 vCPUs (AMD EPYC).", "r²SCAN single point with band energies, 4 runs (5 atoms, 640 k-points, spin-polarised): from 11 s (bands at 150 k-points) to 17 s (bands at 320 k-points) on 16 vCPUs (AMD EPYC), summing to 58 s.", "BoltzTraP2, band interpolation and Boltzmann transport, 3 runs (5 atoms): from 7 s (6 bands, 70 irreducible k-points) to 14 s (7 bands, 384 irreducible k-points) on 4 vCPUs, summing to 29 s.", "Together these used 19 vCPU-minutes."]}}